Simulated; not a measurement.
{"formula": "FeV3O8", "space_group": "C2", "property": "orbital make-up of the electronic states", "method": {"name": "r²SCAN+U (U = 2.5 eV on Fe and 1 eV on V), with Löwdin's projections of the states", "program": "our DFT code", "known_error": "In our tests on eleven compounds of Cr to Ni, VASP's U, which acts on other orbitals than our DFT code's, gave the d states 1 to 9 points more of the valence edge, in one made the lowest empty state another band's, and moved the d states' centre up by up to 0.4 eV and the anion's p down by up to 0.6 in the five where those were compared, while another choice of orbitals often changes a share by 10 to 60% of itself."}, "notes": ["Our DFT code projects the states on free atoms' orbitals, made orthogonal by Löwdin's method, and our own script averages over energy, so counts and shares are approximate.", "A shell's centre is the mean energy of the middle 80% of its filled states, over all its element's atoms, and its marks are the means around their 10% and 90% points. Its count includes its share of the bonds, so a formally empty shell has one too.", "What a shell has below the lowest energy that is counted, as in the 2s bands of N, O and F, is left out, so its count can be short.", "Energies are from the valence-band top, and states are counted down to −12 eV. A shell may have gaps between its marks, so its centre is a mean and needn't be a level. Weight in a distant band can pull a mark far out, and the centre too.", "The U lowers the filled states of the shell that it acts on and raises the empty ones, so these figures depend on its size.", "The shares of the highest filled and the lowest empty state are means over any states that are degenerate with them. Those within 0.3 eV can differ, since a flatter band nearby can outweigh that state.", "The rest of the states lies in shells that aren't named, such as most elements' outer s, or in no orbital, as between the atoms. Most metals' empty p shells aren't projected on, so their neighbours' counts and shares take in part of that weight.", "The remaining notes are on the crystal's structure and ground state.", "In our tests on oxides, the gap in r²SCAN with a U missed measured ones by 0.5 eV on average, and was about as often too wide as too narrow.", "r²SCAN+U can choose the wrong magnetic order, or give one to a crystal that really has none."], "caution": "The crystal's structure or ground state is in some doubt; see the notes after the results.", "values": {"filled_shells": {"Fe 3d": {"electrons_per_atom": 5.7, "centre_eV": -7.27, "lower_mark_eV": -8.6, "upper_mark_eV": -3.5}, "V 3d": {"electrons_per_atom": 3.0, "centre_eV": -5.03, "lower_mark_eV": -6.6, "upper_mark_eV": -0.8}, "O 2p": {"electrons_per_atom": 4.9, "centre_eV": -4.72, "lower_mark_eV": -6.6, "upper_mark_eV": -3.0}}, "shares_within_0.3_eV_of_the_valence_band_top_percent": {"V 3d": 66, "O 2p": 29, "Fe 3d": 4, "the rest": 2}, "shares_within_0.3_eV_of_the_conduction_band_bottom_percent": {"Fe 3d": 49, "V 3d": 39, "O 2p": 9, "the rest": 3}, "shares_of_the_highest_filled_state_percent": {"V 3d": 64, "O 2p": 34, "the rest": 2}, "shares_of_the_lowest_empty_state_percent": {"Fe 3d": 46, "V 3d": 45, "O 2p": 7, "the rest": 2}, "other_spins_edge_below_the_valence_band_top_eV": 2.63, "other_spins_edge_above_the_conduction_band_bottom_eV": 0.89, "top_and_bottom_have_opposite_spins": false}, "structure": {"cell": {"a": 8.136, "b": 8.177, "c": 8.127, "beta": 90.16}, "sites": [["Fe", "2a", 0, 0, 0], ["V", "2b", 0, 0.5248, 0.5], ["V", "4c", 0.2375, 0.2617, 0.7523], ["O", "4c", 0.1032, 0.131, 0.8444], ["O", "4c", 0.1274, 0.6525, 0.3668], ["O", "4c", 0.1306, 0.3957, 0.6292], ["O", "4c", 0.1563, 0.8681, 0.1021]], "relaxed_in": "r²SCAN+U (U = 2.5 eV on Fe and 1 eV on V)", "starting_structure": "a calculated one from the Alexandria database"}, "ground_state": {"method": "r²SCAN+U", "program": "our DFT code", "energy_above_hull_meV_per_atom": 91, "magnetic_order": "ferrimagnetic"}, "notes_on_the_results": {"notes": ["The remaining notes are on the crystal's structure and ground state.", "The crystal's relaxation began in space group P1 with 12 atoms in the primitive cell, and ended within 0.03 Å of the higher symmetry of space group C2.", "Another structure of this formula, one from Alexandria in space group P-1, lies 73 meV per atom below the crystal.", "The electrons with a U may settle in several states, and this is the lowest that a search found in this cell."]}, "run_times": {"this_property": ["Our DFT code, r²SCAN+U single point with density of states (12 atoms, 100 k-points, 700-point k-mesh for the density of states, spin-polarised): 3.4 min on 16 vCPUs (Intel Xeon)."]}}